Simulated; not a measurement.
{"formula": "Mg3CrH7", "space_group": "Cmcm", "property": "electric field gradients and quadrupole couplings", "method": {"name": "r²SCAN", "program": "dft", "known_error": "In our tests on 74 crystals, none a known magnet or with a U, 83 quadrupole couplings lay typically 10% from the measured ones, but small ones can be far off, and in four salts with nearly degenerate d orbitals Fe's Mössbauer splittings were mostly 1.6 to 3 times too large."}, "notes": ["The gradients are for atoms at rest. Vzz is the tensor's principal value of largest size. A coupling is the size of eQVzz/h, for the isotope's tabulated quadrupole moment Q (Stone, IAEA, INDC(NDS)-0833, 2021). A site's number counts its element's sites in the structure's order.", "The gradients are those of the magnetic state, whose order, uneven filling of the orbitals or slight distortion can give a site a gradient or an asymmetry that the structure's symmetry forbids. Where it makes a site's atoms differ, the largest is given. An NQR line leaves out the hyperfine field of that order, which would split it.", "Our tests had no ²H.", "The remaining notes are on the crystal's structure and ground state.", "r²SCAN can give a metal moments that are too large, or that the real one lacks, and can choose the wrong order.", "r²SCAN puts the magnetic metals Cr, Fe and Co too low in energy beside many of their compounds, so this crystal's energy above the hull may be too high."], "caution": "Some of these results are doubtful; see the notes after them.", "structure": {"cell": {"a": 4.716, "b": 8.258, "c": 10.349}, "sites": [["Mg", "4c", 0, 0.0183, 0.25], ["Mg", "8f", 0, 0.337, 0.0671], ["Cr", "4a", 0, 0, 0], ["H", "4c", 0, 0.2948, 0.25], ["H", "8f", 0, 0.1638, 0.5971], ["H", "16h", 0.2427, 0.4272, 0.5969]], "relaxed_in": "r²SCAN", "starting_structure": "a guess, made by putting other elements into another crystal's structure, and relaxing or resizing it with learned potentials"}, "values": {"sites": {"Mg1": {"Vzz_1e21_V_per_m2": -4.28, "asymmetry": 0.01, "Vzz_axis": "along c", "isotope": "25Mg", "quadrupole_coupling_size_MHz": 20.6, "highest_NQR_line_MHz": 6.18}, "Mg2": {"Vzz_1e21_V_per_m2": 0.84, "asymmetry": 0.25, "Vzz_axis": "at 78° to the line to its nearest atom, an H", "isotope": "25Mg", "quadrupole_coupling_size_MHz": 4.06, "highest_NQR_line_MHz": 1.2}, "Cr": {"Vzz_1e21_V_per_m2": 3.71, "asymmetry": 0.33, "isotope": "53Cr", "quadrupole_coupling_size_MHz": 13.4, "highest_NQR_line_MHz": 6.85}, "H1": {"Vzz_1e21_V_per_m2": 0.64, "asymmetry": 0.33, "isotope": "2H", "quadrupole_coupling_size_MHz": 0.044, "highest_NQR_line_MHz": 0.037}, "H2": {"Vzz_1e21_V_per_m2": 0.69, "asymmetry": 0.43, "isotope": "2H", "quadrupole_coupling_size_MHz": 0.048, "highest_NQR_line_MHz": 0.041}, "H3": {"Vzz_1e21_V_per_m2": 0.64, "asymmetry": 0.43, "isotope": "2H", "quadrupole_coupling_size_MHz": 0.044, "highest_NQR_line_MHz": 0.038}}}, "ground_state": {"method": "r²SCAN", "program": "dft", "energy_above_hull_meV_per_atom": 44, "magnetic_order": "ferromagnetic"}, "notes_on_the_results": {"notes": ["At Cr, H1, H2 and H3, a coarser mesh of k-points may change the gradient by up to a quarter, or by 0.04 × 10²¹ V/m² where it is small.", "The remaining notes are on the crystal's structure and ground state.", "The crystal's relaxation began in space group P6_3/mmc with 22 atoms in the primitive cell, and didn't keep that symmetry."]}, "run_times": {"this_property": ["r²SCAN single point with electric field gradients, 2 runs (44 atoms, spin-polarised): 33 s (144 k-points) and 90 s (240 k-points) on 16 vCPUs."]}}